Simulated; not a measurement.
{"formula": "Cs4Pb3F10", "space_group": "I4/mmm", "property": "effective masses", "method": {"name": "r²SCAN without spin–orbit coupling or phonons, as the bare bands' conductivity masses, averaged over each edge's carriers at 300 K", "program": "The DFT code and BoltzTraP2 26.3.1", "known_error": "Without spin–orbit coupling, masses in compounds of Tl, Pb, Bi, Po or At can be far off, and in our tests on two lead chalcogenides were about four times the measured ones or more."}, "notes": ["A carrier's mass is the harmonic mean over directions.", "The distance to the next band is the least at one k-point, among the states within 0.1 eV of the edge.", "Spin–orbit coupling on its heavy atoms can change the masses markedly.", "Values are capped at 50 mₑ. A heavier mass is only rough, and the interpolation's noise can make it far too light.", "Coordinates of k are in the reciprocal axes of the conventional cell.", "The remaining notes are on the crystal's structure and ground state.", "Without spin–orbit coupling, the gap in r²SCAN of a halide of Tl or Pb is typically about 10% too narrow.", "With spin–orbit coupling a gap in r²SCAN is usually too narrow, so it needn't be nearer the real one than the gap without."], "values": {"electron_mass_mₑ": 0.64, "electron_masses_by_direction_mₑ": {"in the ab plane": 0.47, "along c": 2.2}, "electron_density_of_states_mass_mₑ": 0.98, "effective_density_of_conduction_states_at_300_K_per_cm3": 2.4e+19, "conduction_bottom_at": "zone-boundary point k = (0.5, 0.5, 0)", "distance_to_the_next_conduction_band_eV": 0.0, "hole_mass_mₑ": 0.6, "hole_masses_by_direction_mₑ": {"in the ab plane": 0.4, "along c": "over 50"}, "hole_density_of_states_mass_mₑ": 0.99, "effective_density_of_valence_states_at_300_K_per_cm3": 2.5e+19, "valence_top_at": "zone-boundary point k = (0.5, 0.5, 0)", "distance_to_the_next_valence_band_eV": 0.39}, "structure": {"cell": {"a": 4.832, "c": 34.177}, "sites": [["Cs", "4e", 0, 0, 0.296], ["Cs", "4e", 0, 0, 0.4302], ["Pb", "2a", 0, 0, 0], ["Pb", "4e", 0, 0, 0.1423], ["F", "4c", 0, 0.5, 0], ["F", "4e", 0, 0, 0.0707], ["F", "4e", 0, 0, 0.2124], ["F", "8g", 0, 0.5, 0.1412]], "relaxed_in": "r²SCAN", "starting_structure": "a calculated one from the Alexandria database"}, "ground_state": {"method": "r²SCAN", "program": "dft", "energy_above_hull_meV_per_atom": 11, "magnetic_order": "none"}, "notes_on_the_results": {"notes": ["Holes, whose edge lies at the zone-boundary point k = (0.5, 0.5, 0): 0.40 mₑ in the ab plane and 7400 along c, with a harmonic mean of 0.60. Their density-of-states mass, with all bands and valleys, is 0.99 mₑ. At the edge's own wavevector, the next band lies 0.39 eV lower. Among the states within 0.1 eV of the edge, that vertical distance is no smaller."]}, "run_times": {"this_property": ["r²SCAN single point with band energies, 2 runs (17 atoms, 25 k-points): 9 s (bands at 1 k-point) and 26 s (bands at 22 k-points) on 4 vCPUs (Intel Xeon).", "r²SCAN single point with band energies, 5 runs (17 atoms, 25 k-points): from 11 s (bands at 70 k-points) to 30 s (bands at 320 k-points) on 16 vCPUs (Intel Xeon), summing to 89 s.", "BoltzTraP2, band interpolation and Boltzmann transport (17 atoms, 7 bands, 247 irreducible k-points): 6 s on 4 vCPUs (Intel Xeon).", "Together these used 26 vCPU-minutes."]}}